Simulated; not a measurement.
{"formula": "NaCrF4", "space_group": "P2_1/c", "property": "phonon spectrum", "method": {"name": "harmonic phonons by finite displacements in r²SCAN+U", "program": "The DFT code for the forces and phonopy 4.13 for the interpolation, with our own scripts for the force constants and sums", "known_error": "In our tests of r²SCAN on magnetic insulators, mostly with a U, the highest optical frequency at Γ, without any longitudinal shift, was typically 1% from the measured one and at worst 35% (17 crystals), and the entropy, which lacks the spins' part, up to 22% too low (4)."}, "notes": ["The force constants are from frozen waves at 8 distinct wavevectors, on a superlattice that is at least 10 Å across.", "The LO–TO splitting is from Born charges and ε∞ found by perturbation theory with PBEsol+U, on the crystal as relaxed in PBEsol+U, with a U of 2.8 eV on Cr, so the longitudinal modes and the highest frequency are less sure than the rest.", "The optical frequencies at Γ are without the shift of the longitudinal modes.", "The sums over the modes are given whether or not the crystal survives to each temperature, and leave out anharmonicity, thermal expansion and the spins' part.", "An instability between the calculated wavevectors could be missed, as could a weak one to a uniform strain.", "The Debye temperature is that of a Debye spectrum with the same mean frequency, and can lie far from the usual one, which rests on the sound waves.", "The dispersion's lines are in the reciprocal axes of the conventional cell, and run from Γ up to the wave that doubles the primitive cell. A point with * is interpolated, which is least sure for the lowest branches, and can make a real mode imaginary. At ζ = 0 the longitudinal modes have their shift for that direction.", "Wavevectors q are in the reciprocal axes of the conventional cell.", "The remaining notes are on the crystal's structure and ground state.", "In our tests on five chlorides and bromides, the gap in r²SCAN with a U was up to 1.5 eV too narrow. We have tested no fluoride, whose gap may be several eV too narrow.", "r²SCAN+U can choose the wrong magnetic order, or give one to a crystal that really has none."], "caution": "Some of these results are doubtful; see the notes after them.", "structure": {"cell": {"a": 7.785, "b": 5.287, "c": 7.363, "beta": 100.58}, "sites": [["Na", "4e", 0.1404, 0.219, 0.3863], ["Cr", "4e", 0.3316, 0.7408, 0.2011], ["F", "4e", 0.1269, 0.5491, 0.188], ["F", "4e", 0.1966, 0.0225, 0.1226], ["F", "4e", 0.333, 0.6362, 0.95], ["F", "4e", 0.4547, 0.0685, 0.7964]], "relaxed_in": "r²SCAN+U (U = 1 eV on Cr)", "starting_structure": "a measured one from the Crystallography Open Database"}, "values": {"has_imaginary_modes": null, "highest_frequency_cm-1": 666, "optical_frequencies_at_gamma_cm-1": [61, 63, 82, 95, 96, 103, 103, 109, 115, 143, 154, 160, 163, 167, 171, 172, 184, 186, 187, 193, 194, 196, 206, 207, 221, 222, 225, 229, 232, 236, 254, 254, 254, 258, 273, 275, 278, 282, 284, 284, 284, 306, 307, 310, 317, 320, 327, 350, 354, 365, 372, 437, 465, 486, 488, 502, 515, 516, 534, 536, 539, 546, 551, 568, 579, 589, 615, 624, 629], "highest_longitudinal_frequency_at_gamma_cm-1": 666, "frequencies_at_zone_boundary_cm-1": {"q = (1/2, 0, 0)": [20, 44, 56, 78, 79, 90, 100, 101, 102, 109, 109, 113, 139, 142, 146, 158, 163, 166, 176, 177, 186, 192, 193, 196, 197, 200, 213, 225, 227, 228, 232, 238, 248, 250, 254, 258, 260, 275, 276, 277, 281, 284, 287, 289, 300, 306, 307, 313, 327, 330, 349, 361, 365, 370, 438, 464, 487, 487, 502, 515, 516, 536, 544, 545, 550, 559, 568, 588, 615, 625, 633, 658], "q = (0, 0, 1/2)": [53, 53, 63, 63, 76, 76, 96, 96, 109, 109, 127, 127, 141, 141, 156, 156, 167, 167, 174, 174, 180, 180, 200, 200, 208, 208, 214, 214, 217, 217, 239, 239, 240, 240, 253, 253, 266, 266, 275, 275, 287, 287, 294, 294, 309, 309, 320, 320, 355, 355, 358, 358, 369, 369, 389, 389, 487, 487, 509, 509, 532, 532, 546, 546, 566, 566, 600, 600, 613, 613, 645, 645], "q = (1/2, 0, 1/2)": [61, 61, 63, 63, 92, 92, 96, 96, 120, 120, 129, 129, 139, 139, 149, 149, 155, 155, 173, 173, 179, 179, 197, 197, 206, 206, 213, 213, 220, 220, 239, 239, 247, 247, 249, 249, 270, 270, 278, 278, 286, 286, 296, 296, 307, 307, 319, 319, 350, 350, 361, 361, 369, 369, 386, 386, 486, 486, 509, 509, 532, 532, 549, 549, 562, 562, 599, 599, 624, 624, 644, 644], "q = (0, 1/2, 0)": [69, 69, 84, 84, 94, 94, 108, 108, 129, 129, 134, 134, 142, 142, 146, 146, 155, 155, 161, 161, 176, 176, 184, 184, 192, 192, 209, 209, 222, 222, 236, 236, 240, 240, 251, 251, 261, 261, 274, 274, 290, 290, 297, 297, 307, 307, 309, 309, 323, 323, 361, 361, 376, 376, 449, 449, 496, 496, 516, 516, 521, 521, 543, 543, 552, 552, 581, 581, 616, 616, 639, 639], "q = (0, 1/2, 1/2)": [78, 78, 78, 78, 105, 105, 115, 115, 123, 123, 127, 127, 140, 140, 152, 152, 156, 156, 159, 159, 182, 182, 188, 188, 205, 205, 209, 209, 217, 217, 228, 228, 246, 246, 246, 246, 269, 269, 276, 276, 288, 288, 292, 292, 315, 315, 320, 320, 347, 347, 350, 350, 385, 385, 387, 387, 500, 500, 504, 504, 536, 536, 545, 545, 566, 566, 582, 582, 630, 630, 636, 636], "q = (1/2, 1/2, 0)": [78, 78, 82, 82, 94, 94, 108, 108, 110, 110, 127, 127, 137, 137, 151, 151, 165, 165, 168, 168, 175, 175, 185, 185, 204, 204, 208, 208, 217, 217, 227, 227, 246, 246, 255, 255, 268, 268, 278, 278, 284, 284, 300, 300, 304, 304, 315, 315, 322, 322, 353, 353, 374, 374, 448, 448, 496, 496, 516, 516, 534, 534, 535, 535, 551, 551, 573, 573, 616, 616, 636, 636], "q = (1/2, 1/2, 1/2)": [80, 80, 81, 81, 101, 101, 106, 106, 121, 121, 133, 133, 144, 144, 144, 144, 161, 161, 163, 163, 186, 186, 189, 189, 200, 200, 201, 201, 220, 220, 232, 232, 252, 252, 259, 259, 272, 272, 279, 279, 284, 284, 287, 287, 312, 312, 318, 318, 348, 348, 352, 352, 378, 378, 387, 387, 502, 502, 503, 503, 532, 532, 543, 543, 575, 575, 578, 578, 629, 629, 633, 633]}, "dispersion_cm-1": {"(ζ, 0, 0)": {"ζ = 0": [0, 0, 0, 61, 63, 82, 95, 96, 103, 109, 115, 115, 150, 154, 160, 166, 167, 171, 172, 186, 187, 188, 193, 196, 204, 206, 207, 221, 222, 225, 229, 232, 235, 254, 254, 254, 262, 273, 275, 278, 282, 284, 284, 284, 306, 307, 312, 317, 320, 331, 354, 358, 365, 372, 437, 465, 486, 488, 502, 515, 516, 536, 539, 546, 549, 551, 579, 589, 615, 624, 629, 658], "ζ = 1/4*": [12, 25, 50, 65, 74, 87, 91, 95, 103, 108, 114, 118, 146, 149, 156, 160, 163, 168, 175, 179, 189, 190, 193, 195, 200, 203, 211, 222, 224, 228, 232, 234, 242, 253, 254, 255, 259, 275, 276, 277, 281, 285, 287, 287, 302, 304, 311, 316, 320, 332, 353, 357, 368, 370, 437, 464, 487, 487, 502, 515, 516, 536, 541, 547, 548, 555, 575, 588, 615, 625, 631, 658], "ζ = 1/2": [20, 44, 56, 78, 79, 90, 100, 101, 102, 109, 109, 113, 139, 142, 146, 158, 163, 166, 176, 177, 186, 192, 193, 196, 197, 200, 213, 225, 227, 228, 232, 238, 248, 250, 254, 258, 260, 275, 276, 277, 281, 284, 287, 289, 300, 306, 307, 313, 327, 330, 349, 361, 365, 370, 438, 464, 487, 487, 502, 515, 516, 536, 544, 545, 550, 559, 568, 588, 615, 625, 633, 658]}, "(0, ζ, 0)": {"ζ = 0": [0, 0, 0, 61, 64, 82, 95, 96, 103, 109, 110, 115, 143, 155, 160, 163, 167, 171, 172, 184, 187, 190, 193, 194, 198, 206, 216, 221, 222, 225, 229, 235, 236, 254, 254, 255, 258, 273, 275, 278, 282, 284, 284, 286, 307, 310, 312, 317, 320, 327, 350, 359, 365, 372, 439, 465, 486, 493, 502, 515, 516, 534, 539, 546, 547, 568, 579, 589, 613, 615, 629, 666], "ζ = 1/4*": [34, 45, 67, 79, 82, 94, 96, 97, 111, 120, 128, 130, 136, 142, 151, 154, 158, 165, 169, 173, 180, 183, 185, 196, 201, 207, 209, 215, 221, 223, 233, 235, 238, 240, 251, 254, 260, 267, 273, 275, 284, 287, 292, 295, 307, 310, 312, 316, 319, 324, 352, 360, 371, 376, 443, 460, 490, 500, 501, 515, 516, 533, 538, 542, 554, 560, 579, 603, 605, 619, 620, 659], "ζ = 1/2": [69, 69, 84, 84, 94, 94, 108, 108, 129, 129, 134, 134, 142, 142, 146, 146, 155, 155, 161, 161, 176, 176, 184, 184, 192, 192, 209, 209, 222, 222, 236, 236, 240, 240, 251, 251, 261, 261, 274, 274, 290, 290, 297, 297, 307, 307, 309, 309, 323, 323, 361, 361, 376, 376, 449, 449, 496, 496, 516, 516, 521, 521, 543, 543, 552, 552, 581, 581, 616, 616, 639, 639]}, "(0, 0, ζ)": {"ζ = 0": [0, 0, 0, 61, 63, 82, 95, 96, 103, 108, 109, 115, 146, 154, 160, 165, 167, 171, 172, 186, 186, 187, 193, 194, 196, 206, 207, 221, 222, 225, 229, 232, 235, 254, 254, 254, 259, 273, 275, 278, 282, 284, 284, 294, 306, 307, 317, 318, 320, 334, 354, 357, 365, 372, 437, 465, 486, 488, 502, 515, 533, 536, 539, 546, 551, 564, 579, 588, 615, 624, 629, 647], "ζ = 1/4*": [28, 35, 63, 65, 69, 80, 92, 99, 105, 105, 114, 115, 140, 149, 159, 164, 168, 170, 177, 180, 182, 192, 194, 198, 199, 202, 205, 220, 220, 223, 229, 237, 241, 250, 252, 258, 260, 263, 279, 282, 285, 286, 291, 292, 304, 307, 315, 321, 329, 346, 355, 358, 366, 369, 411, 438, 487, 488, 505, 513, 532, 534, 542, 547, 560, 565, 584, 597, 618, 618, 632, 649], "ζ = 1/2": [53, 53, 63, 63, 76, 76, 96, 96, 109, 109, 127, 127, 141, 141, 156, 156, 167, 167, 174, 174, 180, 180, 200, 200, 208, 208, 214, 214, 217, 217, 239, 239, 240, 240, 253, 253, 266, 266, 275, 275, 287, 287, 294, 294, 309, 309, 320, 320, 355, 355, 358, 358, 369, 369, 389, 389, 487, 487, 509, 509, 532, 532, 546, 546, 566, 566, 600, 600, 613, 613, 645, 645]}}, "density_of_states": {"bin_width_cm-1": 40, "percent_of_modes": [0, 4, 9, 10, 11, 10, 11, 11, 5, 4, 1, 1, 6, 6, 4, 5, 1]}, "mean_frequency_cm-1": 296, "mean_frequency_by_element_cm-1": {"Na": 191, "Cr": 341, "F": 311}, "debye_temperature_of_the_mean_frequency_K": 567, "widest_gap_cm-1": 20, "branch_groups": [{"branches": 56, "range_cm-1": [0, 465], "kinetic_energy_percent": {"F": 64, "Na": 21, "Cr": 15}}, {"branches": 16, "range_cm-1": [485, 666], "kinetic_energy_percent": {"F": 77, "Cr": 22}}], "zero_point_energy_meV_per_atom": 55.0, "vibrational_free_energy_meV_per_atom": {"50 K": 55, "100 K": 53, "200 K": 42, "298 K": 22, "600 K": -76, "1000 K": -264}, "vibrational_entropy_J_per_K_mol_atoms": {"50 K": 1.6, "100 K": 6.0, "200 K": 15.3, "298 K": 22.9, "600 K": 38.6, "1000 K": 50.9}, "isochoric_heat_capacity_J_per_K_mol_atoms": {"50 K": 3.5, "100 K": 9.7, "200 K": 17.2, "298 K": 20.6, "600 K": 23.7, "1000 K": 24.5}, "isochoric_specific_heat_at_298_K_J_per_g_K": 0.818, "mean_on_site_force_constant_N_per_m": {"Na": 57, "Cr": 456, "F": 139}, "rms_displacement_along_one_axis_at_298_K_Å": null, "rms_displacement_along_one_axis_at_0_K_Å": null, "rms_displacement_by_axis_at_298_K_Å": null}, "ground_state": {"method": "r²SCAN+U", "program": "dft", "energy_above_hull_meV_per_atom": 0, "magnetic_order": "antiferromagnetic"}, "notes_on_the_results": {"notes": ["The zone's boundary is listed only where a wave doubles the cell. The softest mode there has 51% of its kinetic energy on F, 34% on Cr and 15% on Na, and moves the atoms mostly along b.", "A mode at Γ or on the zone's boundary is too soft, beside the calculation's noise, to be sure of its frequency or that it's real, so the displacements are unsettled and may be far off, and the sums at 50 to 200 K are less sure than the rest.", "The forces are those of its calculated antiferromagnetic order at 0 K.", "The remaining notes are on the crystal's structure and ground state.", "In rougher runs, whose k-points may differ, another magnetic order lies only 2.3 meV per Cr above the one that is given, and has a gap in r²SCAN+U that is about 0.4 eV narrower."]}, "run_times": {"this_property": ["r²SCAN+U single point, 163 runs (spin-polarised): from 21 s (24 atoms, 64 k-points) to 82 s (48 atoms, 32 k-points) on 16 vCPUs (AMD EPYC), summing to 2.3 h.", "PBEsol+U single point (24 atoms, 32 k-points, spin-polarised): 41 s on 4 vCPUs (Intel Xeon).", "PBEsol+U single point (24 atoms, 120 k-points, spin-polarised): 22 s on 16 vCPUs (AMD EPYC).", "PBEsol+U relaxation (24 atoms, 32 k-points, spin-polarised, 6 steps): 13 s on 16 vCPUs (AMD EPYC).", "PBEsol+U single point with band energies, 3 runs (24 atoms, 120 k-points, spin-polarised): from 23 s (bands at 15 k-points) to 47 s (bands at 134 k-points) on 16 vCPUs (AMD EPYC), summing to 96 s.", "PBEsol+U DFPT permittivity and Born charges with their ground state (24 atoms, 32 k-points, further k-points of its own for the field's response, spin-polarised): 56 s on 16 vCPUs (AMD EPYC).", "phonopy, phonon spectrum and thermal properties from given force constants (24 atoms): 20 s on 4 vCPUs (Intel Xeon).", "phonopy, phonon density of states from given force constants (24 atoms): 6 s on 4 vCPUs (Intel Xeon).", "phonopy, phonon dispersion from given force constants (24 atoms): 2 s on 4 vCPUs (Intel Xeon).", "Together these used 37 vCPU-hours."]}}